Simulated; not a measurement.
{"formula": "Zr5C3As2", "space_group": "R-3m", "property": "surface energy and work function", "of": {"face": "(1 0 -1 1)", "terminations": ["Zr, with C at 1.07 Å, As at 1.87 Å, Zr at 2.16 Å and Zr at 2.74 Å beneath it as cut", "As, with Zr at 0.87 Å, Zr at 1.12 Å, C at 1.79 Å, C at 2.20 Å and Zr at 2.70 Å beneath it as cut"]}, "method": {"name": "r²SCAN on a slab", "program": "dft", "known_error": "In our r²SCAN tests, work functions were 0.2 eV too low on average and up to 0.7 (37 faces of 16 crystals), and five elements' mean surface energies within 21% of measurement; compounds' are untested."}, "notes": ["The surface stress is rough: in our test on one face of a metal, it went from 0.8 to 1.9 N/m with the mesh and the thickness.", "The cut isn't flat, but goes round some atoms.", "The slab's two sides differ, so its energy and stress are their means, and any pair of numbers is in the order of the terminations.", "The slab is bare and stoichiometric. A learned potential (PET-OMat) chose its cut and starting positions, from which r²SCAN relaxed it, with its middle held. A reconstruction may have been missed, and no other thickness was tried."], "structure": {"cell": {"a": 3.46, "c": 45.658}, "sites": [["Zr", "3a", 0, 0, 0], ["Zr", "6c", 0, 0, 0.1944], ["Zr", "6c", 0, 0, 0.277], ["C", "3b", 0, 0, 0.5], ["C", "6c", 0, 0, 0.3636], ["As", "6c", 0, 0, 0.0979]], "relaxed_in": "r²SCAN", "starting_structure": "a calculated one, made by putting other elements into a structure from the Materials Project or the Crystallography Open Database and relaxing it with the learned potential PET-OMat", "slab": {"atoms": 40, "thickness_A": 12.0, "surface_cell": {"a": 3.46, "b": 15.35, "gamma": 96.5}}}, "values": {"mean_surface_energy_J_per_m2": 1.88, "work_function_eV": [3.32, 4.27], "mean_tensile_surface_stress_averaged_over_directions_N_per_m": 2.5, "outer_atoms_move_out_from_slab_middle_A": [{"Zr": -0.23}, {"As": 0.21}]}, "ground_state": {"method": "r²SCAN", "program": "dft", "energy_above_hull_meV_per_atom": 16, "magnetic_order": "none"}, "notes_on_the_results": {"notes": ["The cut breaks 32.2 Zr–Zr (3.23 to 3.77 Å), 11.4 Zr–C (2.32 to 2.43 Å) and 9.5 Zr–As (2.74 to 2.76 Å) bonds per nm², for the two new faces together."]}, "run_times": {"this_property": ["The learned potential PET-OMat, first guess at the structure, which DFT may not use (10 atoms): 9 s on 4 vCPUs (Intel Xeon).", "The learned potential PET-OMat, screening and relaxations of candidate slabs, 3 runs (at most 112 atoms): from 40 s (1 face) to 3.6 min (13 faces) on 16 vCPUs, summing to 6.2 min.", "r²SCAN relaxation in a fixed cell, 2 runs (40 atoms, 33 k-points, cell with vacuum, 5 steps): 76 s to 2.1 min each on 16 vCPUs (Intel Xeon).", "r²SCAN single point (40 atoms, 64 k-points, cell with vacuum): 4 s on one H100 GPU.", "r²SCAN single point, 2 runs (10 atoms, 1,408 k-points): 80 s to 1.9 min each on 4 vCPUs (Intel Xeon 6975P-C).", "r²SCAN single point (40 atoms, 64 k-points, cell with vacuum): 2.7 min on 16 vCPUs (Intel Xeon).", "r²SCAN relaxation in a fixed cell, 2 runs (20 atoms, 77 k-points, cell with vacuum): 20 s (6 steps) and 36 s (8 steps) on 16 vCPUs (AMD EPYC).", "r²SCAN single point, 2 runs (20 atoms, 160 k-points, cell with vacuum): 54 to 56 s each on 16 vCPUs (Intel Xeon).", "r²SCAN single point (20 atoms, 800 k-points): 6.1 min on 4 vCPUs (Intel Xeon 6975P-C).", "Together these used 4.7 vCPU-hours and 4 s of an H100.", "These runs were for 4 cuts of its faces together."]}}